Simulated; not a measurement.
{"formula": "SiO2", "space_group": "I-42d", "property": "band gap's change with temperature", "method": {"name": "the non-adiabatic theory of Allen, Heine and Cardona, with r²SCAN's electrons and harmonic phonons from displaced atoms in a supercell", "program": "VASP 6.6.1, with our DFT code for the Born charges, the electronic permittivity and the expansion's effect on the gap; UPET 0.3.1 for the learned potentials; phonopy 4.13.0 to test the phonons; and our own scripts for the force constants, the longest polar waves, Fröhlich's estimate and the expansion", "known_error": "In our tests on tetrahedral group IV, III–V and II–VI semiconductors, 12 slopes near 300 K were typically 12% off measurement, mostly too gentle, and 15 zero-point shifts 40% off (most against the values in Miglio et al., arXiv:2011.12765), mostly too large in size, but other crystals may err far more: in LiH the method missed nearly all of the gap's measured fall from 0 to 300 K."}, "notes": ["Each shift, and each change of the cell, is from the static crystal, whose atoms are at rest. A band edge's shift is positive upward in energy. The edges' wave vectors are the ground state's, and a real or warm crystal may order its valleys otherwise. Excitons, spin–orbit coupling and the phonons' anharmonicity are left out.", "The thermal expansion is by the quasi-harmonic approximation to first order, in the learned potential PET-OMAD, on a structure that the potential relaxed and DFT didn't. Its strains are put on the cell that is given, and DFT gives their effect on the gap.", "The phonons were calculated in one supercell, of 48 atoms and with one wave vector for its electrons, and interpolated to a mesh of 24×24×24, with a correction for longer polar waves.", "A broadening of the levels by 20 meV leaves the polar phonons' part of the slope unsure by about 20%, and usually too steep.", "The interpolation has the atoms' dipoles but not their quadrupoles, which overstates the piezoelectric coupling to sound, and can steepen the gap's fall by a few hundredths of a meV/K.", "Fröhlich's binding, αħω, is what the field of the polar phonons alone would give a carrier at its band edge, and is only for comparison. Its mass is the square of the mean of √m over directions and over the edge's bands, a polar phonon's energy from the edge.", "The remaining notes are on the crystal's structure and ground state.", "A real form can lie above another if it is made at high pressure or temperature. DFT can also misrank two forms, as r²SCAN puts rutile above anatase, and hcp Co above bcc.", "The gap in r²SCAN is typically 20 to 30% too narrow, by our tests."], "caution": "Some of these results are doubtful; see the notes after them.", "values": {"slope_at_300_K_meV_per_K": null, "zero_point_shift_meV": null, "shift_at_300_K_meV": null, "change_from_0_to_300_K_meV": null, "band_gap_at_300_K_in_r²SCAN_eV": null, "by_vibrations_at_a_fixed_lattice": {"slope_at_300_K_meV_per_K": -1.05, "zero_point_shift_meV": -746, "shift_at_300_K_meV": -940}, "valence_edge_at_a_fixed_lattice": {"at": "Γ", "slope_at_300_K_meV_per_K": 0.7, "zero_point_shift_meV": 500, "shift_at_300_K_meV": 632}, "conduction_edge_at_a_fixed_lattice": {"at": "Γ", "slope_at_300_K_meV_per_K": -0.35, "zero_point_shift_meV": -245, "shift_at_300_K_meV": -307}, "frohlich_coupling": {"hole": 4.8, "electron": 1.7}, "frohlich_binding_meV": {"hole": 494, "electron": 181}, "frohlich_mass_m_e": {"hole": 4.1, "electron": 0.55}, "mean_electronic_permittivity": 2.1, "mean_static_permittivity": 3.7, "mean_polar_phonon_meV": 104, "mean_phonon_meV": 71, "rms_displacement_along_one_axis_pm": {"O": {"0 K": 6.0, "300 K": 10.6}, "Si": {"0 K": 4.3, "300 K": 7.9}}}, "measured": ["Measured on SiO2 (α-quartz, P3121): electronic permittivity 2.4.", "Measured on SiO2 (amorphous): electronic permittivity 2.25.", "Measured on SiO2 (amorphous): electronic permittivity 2.15 (high-frequency dielectric constant).", "Measured on SiO2 (amorphous): static permittivity 3.75 (300 K).", "Measured on SiO2 (amorphous, vitreous silica): static permittivity 3.8 (293 K).", "Measured on SiO2 (amorphous, fused quartz): static permittivity 3.78 (at 1 kHz)."], "structure": {"cell": {"a": 4.951, "c": 7.315}, "sites": [["Si", "4a", 0, 0, 0], ["O", "8d", 0.0972, 0.25, 0.125]], "relaxed_in": "r²SCAN", "starting_structure": "a calculated one from the Materials Project"}, "ground_state": {"method": "r²SCAN", "program": "our DFT code", "energy_above_hull_meV_per_atom": 6, "band_gap_eV": 6.55, "magnetic_order": "none"}, "notes_on_the_results": {"notes": ["The expansion changes the volume by +1.17% at 0 K and +1.68% at 300 K, by which temperature it has changed a by +0.72% and c by +0.23%.", "That would move the gap by −47 meV at 0 K and −66 meV at 300 K, with a slope of −0.119 meV/K.", "A second learned potential, PET-MAD, gives its own expansion, likewise of a structure that it relaxed, which moves the gap by −11 meV at 0 K and +11 meV at 300 K, with a slope of +0.065 meV/K.", "The two potentials differ too much for either to be trusted.", "With that expansion the gap's shifts at 0 and 300 K would be −793 and −1006 meV, with a slope of −1.173 meV/K. Those totals are too unsure to be among the values, and the shifts at a fixed lattice aren't those of a real crystal.", "Halving that mesh moves the shifts at 0 and 300 K by 1 and 2 meV, and the slope by 0.00 meV/K.", "In VASP's runs for the vibrations, the gap between the wave vectors of the ground state's edges is 6.55 eV before any shift.", "The remaining notes are on the crystal's structure and ground state.", "The crystal lies 6 meV per atom above another structure of this formula, a measured one (COD 9005017) in space group P3_221."]}, "run_times": {"this_property": ["Our DFT code, r²SCAN single point, 8 runs (6 atoms): from 12 s (5×5×5 k-mesh) to 20 s (432 k-points) on 4 vCPUs (Intel Xeon), summing to 2.3 min.", "Our DFT code, r²SCAN DFPT permittivity and Born charges with their ground state (6 atoms, 5×5×5 k-mesh, 5×5×5 k-mesh for the density and further k-points of its own for the field's response): 7 s on 4 vCPUs (AMD EPYC).", "The learned potential PET-OMAD, relaxation, and quasi-harmonic phonons in supercells (6-atom unit cell): 49 s on 4 vCPUs (Intel Xeon).", "Our DFT code, r²SCAN single point with band energies, 7 runs (6 atoms, 5×5×5 k-mesh, bands at 42 k-points): 15 to 17 s each on 4 vCPUs (Intel Xeon), summing to 1.9 min.", "The learned potential PET-MAD, relaxation, and quasi-harmonic phonons in supercells (6-atom unit cell): 54 s on 4 vCPUs (Intel Xeon)."]}}